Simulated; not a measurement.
{"formula": "BaCaMnSe3", "space_group": "Cmcm", "property": "effective masses", "method": {"name": "r²SCAN+rVV10 without spin–orbit coupling or phonons, as the bare bands' conductivity masses, averaged over each edge's carriers at 300 K", "program": "The DFT code and BoltzTraP2 26.3.1", "known_error": "We have no test on magnets or on bands as narrow as its holes', whose masses depend strongly on the functional, and whose real carriers often hop as small polarons."}, "notes": ["A carrier's mass is the harmonic mean over directions.", "The distance to the next band is the least at one k-point, among the states within 0.1 eV of the edge.", "The masses are averaged over magnetic domains.", "The moments are held in their order, which a real crystal may have lost at 300 K. Another order, even of nearly the same energy, can halve or double a heavy mass.", "The remaining notes are on the crystal's structure and ground state.", "Without a U, the gap in r²SCAN+rVV10 of a compound with moments on an open d shell can be several times too narrow.", "r²SCAN+rVV10 can choose the wrong magnetic order, or give one to a crystal that really has none."], "structure": {"cell": {"a": 4.281, "b": 14.117, "c": 10.916}, "sites": [["Ba", "4c", 0, 0.2519, 0.25], ["Ca", "4a", 0, 0, 0], ["Mn", "4c", 0, 0.5313, 0.25], ["Se", "4c", 0, 0.9307, 0.25], ["Se", "8f", 0, 0.3635, 0.5675]], "relaxed_in": "r²SCAN+rVV10", "starting_structure": "a calculated one from the Open Quantum Materials Database"}, "values": {"electron_mass_mₑ": 0.59, "electron_masses_by_direction_mₑ": {"along a": 0.43, "along b": 0.67, "along c": 0.8}, "electron_density_of_states_mass_mₑ": 0.6, "effective_density_of_conduction_states_at_300_K_per_cm3": 1.2e+19, "distance_to_the_next_conduction_band_of_its_spin_eV": 0.39, "hole_mass_mₑ": 3.1, "hole_masses_by_direction_mₑ": {"along b": 2.1, "along c": 2.5, "along a": 13}, "hole_density_of_states_mass_mₑ": 6.5, "effective_density_of_valence_states_at_300_K_per_cm3": 4.2e+20, "distance_to_the_next_valence_band_of_its_spin_eV": 0.0}, "ground_state": {"method": "r²SCAN+rVV10", "program": "dft", "energy_above_hull_meV_per_atom": 24, "magnetic_order": "antiferromagnetic"}, "notes_on_the_results": {"notes": ["The magnetic cell is twice as large as the crystal's primitive cell. That folds the bands, so the next band can be the same one, brought from another wavevector."]}, "run_times": {"this_property": ["r²SCAN+rVV10 single point with band energies, 7 runs (24 atoms, 60 k-points, spin-polarised): from 31 s (bands at 1 k-point) to 3.0 min (bands at 226 k-points) on 16 vCPUs (AMD EPYC), summing to 13 min.", "BoltzTraP2, band interpolation and Boltzmann transport (24 atoms, 16 bands, 568 irreducible k-points): 19 s on 4 vCPUs (Intel Xeon).", "Together these used 3.6 vCPU-hours."]}}